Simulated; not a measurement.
{"formula": "Y3RhGa3", "space_group": "C2/m", "property": "orbital make-up of the electronic states", "method": {"name": "r²SCAN, with Löwdin's projections of the states", "program": "our DFT code", "known_error": "In our tests on 61 crystals, our DFT code and VASP agreed within 0.05 eV on a centre and 1 point on a share nine times in ten, but another choice of orbitals often changes a share by 10 to 60% of itself, and typically moves a centre by 0.1 eV, or by 0.3 for an early metal's d and 0.7 for a metal's p."}, "notes": ["Our DFT code projects the states on free atoms' orbitals, made orthogonal by Löwdin's method, and our own script averages over energy, so counts and shares are approximate.", "A shell's centre is the mean energy of the middle 80% of its filled states, over all its element's atoms, and its marks are the means around their 10% and 90% points. Its count includes its share of the bonds, so a formally empty shell has one too.", "Energies are from the Fermi level, and states are counted down to −12 eV, or −17 for Y 4d, Ga 4s and Ga 4p. A shell may have gaps between its marks, so its centre is a mean and needn't be a level. Weight in a distant band can pull a mark far out, and the centre too.", "Densities of states are of both spins, and are converged to about 5%, except beside narrow peaks and in dips. Those at the Fermi level are averaged over about 0.1 eV, so beside a steep edge they take in its tail.", "The rest of the states lies in shells that aren't named, such as most elements' outer s, or in no orbital, as between the atoms. Most metals' empty p shells aren't projected on, so their neighbours' counts and shares take in part of that weight.", "The d shell of Y is wide enough to take in part of the neighbours' states, so its weight in the filled states and at the Fermi level can be too high."], "structure": {"cell": {"a": 10.854, "b": 4.272, "c": 14.098, "beta": 110.08}, "sites": [["Y", "4i", 0.0298, 0, 0.3822], ["Y", "4i", 0.1045, 0, 0.9225], ["Y", "4i", 0.2389, 0, 0.2353], ["Rh", "4i", 0.2547, 0, 0.5946], ["Ga", "4i", 0.3629, 0, 0.4594], ["Ga", "4i", 0.392, 0, 0.9235], ["Ga", "4i", 0.4645, 0, 0.7654]], "relaxed_in": "r²SCAN", "starting_structure": "a calculated one from the Alexandria database"}, "values": {"filled_shells": {"Y 4d": {"electrons_per_atom": 1.9, "centre_eV": -1.83, "lower_mark_eV": -5.9, "upper_mark_eV": -0.3}, "Rh 4d": {"electrons_per_atom": 8.3, "centre_eV": -2.4, "lower_mark_eV": -3.8, "upper_mark_eV": -1.2}, "Ga 4s": {"electrons_per_atom": 1.1, "centre_eV": -6.39, "lower_mark_eV": -8.1, "upper_mark_eV": -2.9}, "Ga 4p": {"electrons_per_atom": 2.4, "centre_eV": -2.0, "lower_mark_eV": -5.1, "upper_mark_eV": -0.4}}, "states_at_the_fermi_level_per_eV_per_atom": 0.45, "mean_states_per_eV_per_atom_in_ranges_from_the_fermi_level": {"−1.5 to 0 eV": 0.76, "−0.3 to 0 eV": 0.67, "0 to 0.3 eV": 0.51, "0 to 1.5 eV": 0.59}, "shares_at_the_fermi_level_percent": {"Y 4d": 54, "Ga 4p": 29, "Rh 4d": 10, "Ga 4s": 2, "the rest": 6}, "states_at_the_fermi_level_per_eV_per_atom_of_its_element": {"Y 4d": 0.57, "Rh 4d": 0.3, "Ga 4s": 0.016, "Ga 4p": 0.31}}, "ground_state": {"method": "r²SCAN", "program": "our DFT code", "energy_above_hull_meV_per_atom": 16, "magnetic_order": "none"}, "notes_on_the_results": {"notes": ["Within 1.5 eV of the Fermi level the density of states, per eV and atom and averaged over about 0.1 eV, is highest (0.87) at −0.65 eV. Within 1.5 eV of the Fermi level it is lowest (0.42) at +0.10 eV."]}, "run_times": {"this_property": ["Our DFT code, r²SCAN single point with density of states (14 atoms, 9×9×9 k-mesh, 17×17×17 k-mesh for the density of states): 3.4 min on 16 vCPUs (AMD EPYC)."]}}